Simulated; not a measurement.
{"formula": "C14H10FNO2", "space_group": "P-1", "property": "Bader charges", "method": {"name": "r²SCAN+rVV10, with Bader's analysis of the density", "program": "our DFT code", "known_error": "In our tests on over 100 crystals, our DFT code's and VASP's mean charges of an element differed by 0.01 e in the median, and by about 0.3 e at most, in perchlorates, where our DFT code's match a calculation with all the electrons."}, "notes": ["Sites are numbered by element in the order of the structure's list, and are given only where an element's atoms differ by 0.05 e or more.", "A Bader charge is not an oxidation state: in a salt it's usually smaller, and in an alloy it also counts how the atoms share the space.", "Our own script averages the atoms' charges, and gives any maximum of the density on a bond between two like atoms of a non-metal or metalloid to those atoms.", "The remaining notes are on the crystal's structure and ground state.", "In a crystal of molecules, the gap in r²SCAN+rVV10 was typically 35 to 45% narrower than by G₀W₀ in our tests."], "values": {"mean_charges_e": {"C": 0.22, "H": 0.12, "O": -1.16, "N": -1.29, "F": -0.69}, "charges_of_unlike_sites_e": {"C1": -0.03, "C2": -0.02, "C3": 0.81, "C4": -0.03, "C5": -0.01, "C6": -0.04, "C7": -0.02, "C8": 1.61, "C9": -0.03, "C10": 0.46, "C11": -0.01, "C12": -0.01, "C13": 0.03, "C14": 0.46, "H1": 0.08, "H2": 0.12, "H3": 0.06, "H4": 0.04, "H5": 0.06, "H6": 0.09, "H7": 0.08, "H8": 0.08, "H9": 0.48, "H10": 0.07, "O1": -1.08, "O2": -1.25}, "mean_basin_volumes_Å3": {"C": 9.8, "H": 5.9, "O": 15.9, "N": 13.1, "F": 14.1}}, "structure": {"cell": {"a": 6.868, "b": 7.901, "c": 9.856, "alpha": 90.2, "beta": 83.18, "gamma": 74.99}, "sites": [["C", "2i", 0.0514, 0.2145, 0.4885], ["C", "2i", 0.0844, 0.3311, 0.3883], ["C", "2i", 0.1801, 0.5762, 0.1847], ["C", "2i", 0.1964, 0.1462, 0.5746], ["C", "2i", 0.2135, 0.8977, 0.1779], ["C", "2i", 0.2183, 0.737, 0.1192], ["C", "2i", 0.239, 0.0305, 0.0907], ["C", "2i", 0.2507, 0.5285, 0.9466], ["C", "2i", 0.2524, 0.7094, 0.9785], ["C", "2i", 0.2666, 0.3814, 0.3719], ["C", "2i", 0.2702, 1.0036, 0.9487], ["C", "2i", 0.2793, 0.841, 0.8906], ["C", "2i", 0.3799, 0.1923, 0.5584], ["C", "2i", 0.4119, 0.3043, 0.4568], ["H", "2i", 0.034, 0.6152, 0.6751], ["H", "2i", 0.0206, 0.5965, 0.2258], ["H", "2i", 0.0918, 0.8206, 0.5007], ["H", "2i", 0.1684, 0.0569, 0.6532], ["H", "2i", 0.1875, 0.9219, 0.2877], ["H", "2i", 0.2343, 0.1582, 0.1331], ["H", "2i", 0.2885, 0.1117, 0.8851], ["H", "2i", 0.3043, 0.816, 0.7808], ["H", "2i", 0.4539, 0.5146, 0.2652], ["H", "2i", 0.4979, 0.1415, 0.6225], ["O", "2i", 0.208, 0.451, 0.0638], ["O", "2i", 0.2834, 0.4504, 0.8361], ["N", "2i", 0.3081, 0.5054, 0.2819], ["F", "2i", 0.4067, 0.655, 0.5638]], "relaxed_in": "r²SCAN+rVV10", "starting_structure": "a measured one from the Crystallography Open Database"}, "ground_state": {"method": "r²SCAN+rVV10", "program": "our DFT code", "energy_above_hull_meV_per_atom": 246, "magnetic_order": "none"}, "notes_on_the_results": {"notes": ["The remaining notes are on the crystal's structure and ground state.", "Its volume ends 7% smaller than in the measured structure from which it began. The calculation leaves out thermal and zero-point expansion."]}, "run_times": {"this_property": ["Our DFT code, r²SCAN+rVV10 single point with Bader charges (56 atoms, 80 k-points): 19 s on 16 vCPUs (AMD EPYC)."]}}